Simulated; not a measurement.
{"formula": "Ge0.625Pb0.375Se", "space_group": "Pnma", "property": "random alloy", "of": {"alloy": "Ge1-xPbxSe", "x": 0.375}, "method": {"name": "r²SCAN+rVV10 on a special quasirandom cell of 96 atoms, at 0 K and without the entropy of mixing; the gap is HSE06's without spin–orbit coupling, self-consistent on one k-point, plus what a dense mesh adds in the end members, and with degenerate band edges averaged", "program": "The DFT code, and icet 4.0 for the arrangement", "known_error": "In our tests on 56 compounds of Tl, Pb or Bi, HSE06 without spin–orbit coupling missed the measured gap by 0.5 eV on average, and was usually too wide."}, "notes": ["A point with no name holds a band edge of an end member, and in the alloy may lie on a valley's slope.", "The distances are means over each shared site's 3 nearest atoms.", "The formation energy is relative to diamond Ge, fcc Pb and trigonal Se.", "Coordinates of k are in the reciprocal axes of the conventional cell."], "structure": {"cell": {"a": 11.418, "b": 4.001, "c": 4.512}, "sites": [[{"Ge": 0.625, "Pb": 0.375}, "4c", 0.1241, 0.25, 0.1192], ["Se", "4c", 0.3531, 0.25, 1.0127]], "relaxed_in": "r²SCAN+rVV10", "starting_structure": "one between the relaxed GeSe and PbSe, both begun in the structure of GeSe, which is a measured one from the Crystallography Open Database"}, "values": {"band_gap_eV": 1.44, "band_gap_with_spin_orbit_eV": 1.28, "gap_type": "indirect", "valence_top_at": "near k = (0, 0, 0.32)", "conduction_bottom_at": "near k = (0, 0.38, 0)", "least_direct_gap_eV": 1.82, "gaps_to_the_conduction_edge_at_other_points_eV": {"near k = (0, 0.31, 0.23)": 1.54, "zone-boundary point k = (0, 0.5, 0)": 1.73}, "bowing_at_this_x_eV": null, "end_members_gaps_in_this_structure_eV": {"GeSe": 1.36}, "mixing_energy_meV_per_atom": 24.9, "interaction_parameter_eV_per_shared_site": 0.213, "formation_energy_eV_per_atom": -0.359, "density_g_per_cm3": 6.51, "volume_Å3_per_atom": 25.76, "volume_above_vegards_law_percent": 0.6, "mean_nearest_neighbour_distances_Å": {"Ge–Se": 2.57, "Pb–Se": 2.87}}, "ground_state": {"method": "r²SCAN+rVV10", "program": "dft", "energy_above_hull_meV_per_atom": 45}, "notes_on_the_results": {"notes": ["The gap with spin–orbit coupling is HSE06's, less the 0.16 eV that the coupling takes from r²SCAN+rVV10's gap in this cell.", "The bowing has no value, since the end members' structures differ too much. Taken as they stand, the gaps would give 0.88 eV.", "That figure is of the gap from near k = (0, 0, 0.32) to near k = (0, 0.38, 0), which is 1.50 eV in GeSe and 1.90 in PbSe.", "In the form that it relaxes to, PbSe has a gap of 0.73 eV.", "PbSe relaxes far from this structure, into space group Fm-3m, and the mixing energy and Vegard's law are taken from that form.", "Among measured and predicted phases the hull is of Pb2Ge2Se5 (P2_1/c), Ge and GeSe (R-3m), and lies 20 meV per atom below those end members.", "The structure is the supercell's average, in GeSe's symmetry, and the atoms lie up to 0.32 Å from its sites. A learned potential took the relaxation's first steps, and DFT finished it.", "The GeSe on the hull lies 29 meV per atom below a measured form, which is in space group Pnma (COD 1528768)."]}, "run_times": {"this_property": ["r²SCAN+rVV10 single point (8 atoms, 50 k-points, spin-polarised): 8 s on 4 vCPUs (AMD EPYC 9R45).", "r²SCAN+rVV10 relaxation, 2 runs (8 atoms, 9 steps): 18 s (50 k-points) and 29 s (210 k-points) on 4 vCPUs.", "r²SCAN+rVV10 single point with band energies, 2 runs (8 atoms, 60 k-points): 6 s (bands at 11 k-points) and 15 s (bands at 84 k-points) on 4 vCPUs (Intel Xeon).", "The learned potential PET-MAD, first guess at the structure, which DFT may not use (8 atoms): 17 s on 4 vCPUs (Intel Xeon).", "r²SCAN+rVV10 single point, 5 runs: from 6 s (2 atoms, 9×9×9 k-mesh) to 30 s (8 atoms, 96 k-points) on 4 vCPUs, summing to 1.7 min.", "r²SCAN+rVV10 relaxation, 3 runs (8 atoms): from 13 s (36 k-points, 3 steps) to 31 s (24 k-points, 10 steps) on 4 vCPUs (Intel Xeon), summing to 73 s.", "r²SCAN+rVV10 relaxation, 2 runs: 30 s (8 atoms, 196 k-points, 4 steps) and 10 min (96 atoms, 2×2×2 k-mesh, 7 steps) on 16 vCPUs (Intel Xeon).", "r²SCAN+rVV10 single point with band energies, 4 runs: from 7 s (2 atoms, 7×7×7 k-mesh, bands at 5 k-points) to 14 s (8 atoms, 12 k-points, bands at 5 k-points) on 4 vCPUs (Intel Xeon), summing to 43 s.", "r²SCAN+rVV10 single point with band energies (96 atoms, 1 k-point, bands at 5 k-points): 96 s on 16 vCPUs (Intel Xeon).", "The learned potential PET-MAD, relaxations of the shaken end members, with the choice of their supercell (96 atoms): 28 s on 4 vCPUs (Intel Xeon).", "HSE06 single point with band energies, 4 runs (8 atoms, bands at 5 k-points): from 32 s to 52 s (both of those: 12 k-points) on 16 vCPUs (Intel Xeon), summing to 2.8 min.", "icet and the learned potential PET-MAD, search for a special quasirandom structure, and its relaxation to start DFT from (96 atoms): 80 s on 4 vCPUs (AMD EPYC).", "r²SCAN+rVV10+SOC single point with band energies, 2 runs (8 atoms, 12 k-points, bands at 5 k-points): 28 to 34 s each on 4 vCPUs (Intel Xeon).", "r²SCAN+rVV10+SOC single point with band energies (96 atoms, 1 k-point, bands at 2 k-points): 4.4 min on 16 vCPUs (Intel Xeon).", "HSE06 single point with unfolded bands (96 atoms, 1 k-point, bands at 4 k-points): 2.1 h on 32 vCPUs (Intel Xeon).", "Together these used 73 vCPU-hours.", "Its runs, timed or not, include those on its pure end members."]}}